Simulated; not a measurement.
{"formula": "LaIr4B4", "space_group": "P4_2/n", "property": "plasma frequency and Fermi velocity", "method": {"name": "r²SCAN", "program": "The DFT code and BoltzTraP2 26.3.1", "known_error": "In our tests on 28 metals, its plasma frequencies missed the measured ones by 13% in the median and were mostly too high, most of all in the magnets Fe and FeSn, at 1.7 and 2.6 times the measured."}, "notes": ["BoltzTraP2 interpolated the bands from 324 irreducible k-points. The sums over the Fermi surface are at 300 K, without spin–orbit coupling. The plasma frequency is Drude's, unscreened. All electrons are taken to have one mean free path λ, which isn't calculated. Correlations that make electrons heavier are left out.", "The remaining notes are on the crystal's structure and ground state.", "A real form can lie above another if it is made at high pressure or temperature. DFT can also misrank two forms, as r²SCAN puts rutile above anatase, and hcp Co above bcc."], "caution": "The crystal's structure or ground state is in some doubt; see the notes after the results.", "structure": {"origin_choice": 2, "cell": {"a": 7.717, "c": 3.96}, "sites": [["La", "2a", 0.25, 0.25, 0.25], ["Ir", "8g", 0.0909, 0.6408, 0.1438], ["B", "8g", 0.0296, 0.9082, 0.1445]], "relaxed_in": "r²SCAN", "starting_structure": "a measured one from the Crystallography Open Database"}, "values": {"plasma_frequency_eV": 2.41, "rms_fermi_velocity_1e5_m_per_s": 3.36, "resistivity_times_mean_free_path_1e-16_ohm_m2": 30.6, "lowest_plasma_frequency_eV": 1.63, "highest_plasma_frequency_eV": 3.49, "resistivity_times_mean_free_path_along_best_axis_1e-16_ohm_m2": 16.3, "resistivity_times_mean_free_path_along_worst_axis_1e-16_ohm_m2": 54.6}, "ground_state": {"method": "r²SCAN", "program": "dft", "energy_above_hull_meV_per_atom": 10, "magnetic_order": "none"}, "notes_on_the_results": {"notes": ["The plasma frequency is 1.63 eV in the ab plane and 3.49 along c, with a root mean square of 2.41.", "The resistivity times λ is 54.6 × 10⁻¹⁶ Ω m² in the ab plane and 16.3 along c, with a harmonic mean of 30.6.", "The remaining notes are on the crystal's structure and ground state.", "The crystal lies 10 meV per atom above another structure of this formula, one from our own calculations in space group P-1."]}, "run_times": {"this_property": ["r²SCAN single point with band energies, 5 runs (18 atoms, 180 k-points): from 10 s (bands at 49 k-points) to 20 s (bands at 320 k-points) on 16 vCPUs (AMD EPYC), summing to 81 s.", "BoltzTraP2, band interpolation and Boltzmann transport, 3 runs (18 atoms, 6 bands): from 2 s (49 irreducible k-points) to 3 s (324 irreducible k-points) on 4 vCPUs (AMD EPYC), summing to 8 s.", "Together these used 22 vCPU-minutes."]}}